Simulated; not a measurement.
{"material": "amorphous SiO₂/largely crystalline HfO₂ with an oxide layer of 75% Lu and 25% Zr", "family": "dipole layers between amorphous silica and largely crystalline hafnia", "design": {"dopant": "Lu", "codopant": "Zr", "share": 25}, "added_cations_1e14_per_cm2": {"Lu": 5.44, "Zr": 1.81}, "method": "Learned potentials made this structure. NEP89 quenched the two films, and PET-MAD relaxed them, and then, with every mass set to 25 u, melted the middle of the stack at 5000 K, held it at 3200 K for 4.5 ps, cooled it to 1400 K in 9 ps and then to 100 K, and relaxed it. r²SCAN at 500 eV (PAW, Γ point, dipole correction) then relaxed it for up to 12 steps, towards 0.12 eV/Å. Atoms tagged 0 stayed where the potentials put them, and those tagged 2 moved as one body. The undoped stacks' and crystalline oxides' values were calculated beforehand in the DFT code, with the same PAW files. A threshold shift is the vacuum step of a blank, which is the same stack with a layer of HfO₂, less this stack's.", "check_against_measurements": "This method missed its check: for six elements, differences between mean shifts were 0.32 V off, where 0.25 was allowed and predicting no change gives 0.44. That supports a large change's direction, and not its size. The other quantities are unchecked. No measured shift was compared for Lu. No measured shift was compared for Zr.", "limits": "There is no silicon channel, gate metal or fixed charge, and the layer was put at the interface by hand. The potentials have no explicit long-range electrostatics. PET-MAD's energies favour large dipoles more than r²SCAN's do, so it probably exaggerates differences between layers. The slab's free faces can set its gap. The melt's height is fixed by an assumed volume for each oxide, which the added thickness mostly repeats.", "note": "This is one small glass. Its step scatters from glass to glass by 0.6 to 1.2 V, depending on the layer, so only the mean of many is a prediction. A state's shares are as the DFT code divides it among the atoms, and another division would give other shares.", "zero_of_the_shifts": "The blank only adds HfO₂ to HfO₂, which should shift nothing, yet its vacuum step lies 0.26 ± 0.05 V from that of the stack with no layer, for an unknown cause. So the zero of these shifts is unsure by about that much, and those from the blank were mostly more negative than the measured ones. This layer's mean shift is negative from the blank and positive from the stack with no layer, so the calculation doesn't show which way it moves a threshold.", "threshold_shift_of_all_cells_V": {"mean": -0.255, "standard_error": 0.071, "cells": 127, "mean_from_the_stack_with_no_layer": 0.009}, "r2SCAN": {"vacuum_step_hafnia_less_silica_eV": -2.246, "slab_gap_eV": 3.251, "highest_filled_state_shares": {"O": 0.91, "Si": 0.03, "Hf": 0.0, "Lu": 0.06, "Zr": 0.0}, "lowest_empty_state_shares": {"O": 0.39, "Si": 0.0, "Hf": 0.61, "Lu": 0.0, "Zr": 0.0}, "threshold_shift_V": -0.14, "largest_force_left_eV_per_angstrom": 0.113, "dopants": {"Lu": {"effective_coordination_number": 5.07, "oxygen_bond_angstrom": 2.2, "share_of_its_oxygens_on_Si": 0.67, "share_of_its_oxygens_on_Hf": 0.29}, "Zr": {"effective_coordination_number": 5.28, "oxygen_bond_angstrom": 2.079, "share_of_its_oxygens_on_Si": 0.18, "share_of_its_oxygens_on_Hf": 0.64}}, "Si_O_Si_bridges": 40, "oxygens_on_one_Si": 16, "O_O_bonds": 0}, "structure_from_the_learned_potentials": {"cell_angstrom": [10.5, 10.5, 29.0], "elements": "O Si Si Si O O O Si O O O Si Si O Si O Si Si Si O Si O O Si O O O Si Si O O O O O Si O O Si O O Si O O O O Si O O Si O O O O Si O Si O O O Si Si O O Si O O O O O O O O Hf O O Hf O O O O Hf O O Hf Hf O Hf O O O Hf O Hf O O O O O Hf O Hf O O O Hf O O Hf O O Hf Hf O O Hf O O O O Hf Hf O O O O Hf O Hf O O Hf O O O Hf O O O Hf O Hf O O Hf O Lu O O Zr Zr Lu O O O O O Lu O O O Lu O Lu O Lu", "tags": "111000111110010001101110010110011100010110000011001010110000011100100001212122111212211222111112212121112212111121222211221111222212112222221121111111111111111111111", "positions_angstrom": [[6.398, 4.909, 16.338], [4.337, 4.497, 11.365], [6.57, 7.088, 9.219], [1.159, 3.825, 6.007], [6.919, 7.622, 6.023], [6.469, 1.469, 6.244], [10.229, 3.976, 9.861], [0.238, 2.612, 10.643], [7.567, 9.086, 12.468], [5.758, 9.779, 10.534], [1.324, 9.947, 10.76], [8.874, 3.632, 6.332], [10.361, 4.846, 8.508], [5.666, 0.047, 13.182], [3.841, 4.795, 5.811], [1.033, 4.197, 7.594], [7.846, 0.888, 6.922], [7.049, 1.598, 9.691], [4.58, 0.146, 9.825], [4.77, 3.497, 5.412], [7.366, 4.582, 10.698], [10.052, 1.225, 9.998], [3.371, 8.568, 11.74], [8.081, 8.376, 6.907], [1.217, 0.791, 8.244], [8.394, 4.393, 11.881], [1.856, 8.238, 7.425], [8.96, 0.155, 16.098], [0.496, 10.49, 9.468], [8.982, 2.022, 6.626], [10.392, 9.069, 8.876], [5.96, 4.772, 11.564], [5.545, 7.363, 10.455], [5.165, 7.241, 13.155], [2.26, 1.358, 7.141], [3.602, 4.779, 7.41], [3.718, 9.927, 8.634], [6.58, 10.194, 11.901], [2.317, 4.683, 5.218], [7.407, 3.166, 9.841], [2.451, 4.182, 15.096], [7.567, 8.204, 8.466], [1.594, 2.268, 5.992], [10.159, 4.002, 5.381], [4.715, 6.122, 5.489], [6.066, 3.047, 6.295], [1.818, 2.623, 10.696], [5.455, 1.442, 9.411], [0.318, 7.854, 7.9], [0.245, 6.421, 8.674], [3.593, 0.58, 11.017], [8.157, 9.908, 6.365], [1.496, 3.328, 18.267], [4.162, 3.597, 8.352], [7.366, 1.096, 11.275], [4.451, 7.34, 11.693], [7.372, 3.883, 5.771], [3.384, 2.216, 7.953], [7.768, 0.681, 8.507], [3.17, 9.232, 7.258], [5.41, 7.195, 6.499], [4.114, 3.982, 9.87], [7.518, 5.859, 9.718], [2.61, 10.008, 11.75], [5.585, 6.609, 8.014], [2.811, 0.039, 6.365], [10.329, 2.47, 12.243], [9.612, 7.793, 6.779], [8.996, 4.578, 7.655], [4.389, 8.449, 6.567], [5.712, 3.369, 7.867], [10.203, 8.127, 15.922], [4.195, 10.408, 23.353], [2.195, 8.806, 16.199], [5.667, 10.409, 21.968], [3.042, 10.388, 19.561], [2.902, 8.666, 23.725], [8.187, 6.908, 21.774], [6.856, 10.483, 18.231], [7.051, 8.628, 20.089], [0.366, 1.63, 18.449], [8.19, 3.408, 21.775], [9.785, 6.882, 18.004], [4.195, 3.409, 23.356], [6.779, 5.162, 22.259], [9.573, 3.156, 17.761], [0.212, 5.013, 17.684], [5.662, 6.91, 21.966], [0.096, 1.658, 23.776], [0.095, 8.66, 23.778], [5.609, 1.662, 18.66], [4.396, 0.146, 17.967], [8.404, 3.39, 19.651], [6.96, 1.686, 20.168], [2.192, 5.175, 20.121], [2.941, 10.41, 21.767], [5.343, 8.658, 23.781], [1.801, 8.71, 20.085], [9.447, 3.408, 23.356], [7.318, 3.603, 14.286], [1.528, 5.163, 22.254], [9.577, 8.747, 19.587], [6.966, 5.14, 19.982], [7.162, 7.102, 17.973], [1.532, 1.661, 22.252], [0.411, 6.912, 21.963], [9.556, 5.044, 19.612], [6.782, 1.659, 22.261], [1.686, 1.6, 20.101], [9.487, 1.611, 19.884], [5.668, 8.819, 18.094], [8.502, 7.009, 19.618], [5.667, 3.41, 21.969], [3.878, 5.109, 15.128], [1.531, 8.661, 22.251], [0.416, 10.411, 21.962], [0.093, 5.16, 23.778], [5.34, 5.16, 23.782], [9.267, 5.142, 16.217], [2.916, 3.31, 19.678], [9.445, 6.91, 23.355], [8.193, 10.403, 21.775], [1.594, 0.055, 18.022], [7.034, 3.194, 18.084], [4.178, 1.6, 20.033], [8.329, 10.304, 19.638], [2.939, 3.411, 21.771], [9.45, 10.407, 23.355], [8.153, 5.162, 23.729], [8.156, 1.661, 23.73], [0.63, 8.608, 17.569], [2.899, 5.165, 23.725], [2.528, 2.504, 15.294], [4.544, 3.592, 18.501], [6.78, 8.66, 22.259], [2.935, 6.919, 21.769], [0.414, 3.412, 21.963], [2.903, 1.662, 23.724], [4.192, 6.911, 23.354], [5.343, 1.659, 23.781], [2.943, 7.057, 19.677], [1.654, 4.319, 13.731], [8.153, 8.659, 23.732], [5.885, 5.134, 18.206], [2.258, 0.175, 13.201], [3.262, 6.925, 16.317], [9.459, 0.066, 17.726], [10.44, 0.394, 15.45], [7.969, 3.53, 16.157], [8.511, 7.165, 16.17], [8.331, 2.56, 12.743], [7.964, 9.366, 15.797], [5.085, 8.261, 16.296], [3.625, 5.953, 11.491], [1.687, 5.069, 16.289], [4.054, 3.502, 12.561], [6.369, 8.779, 14.246], [7.328, 6.811, 14.664], [1.772, 6.961, 18.036], [4.354, 6.419, 18.266], [5.863, 5.274, 14.107], [8.129, 1.522, 15.805], [2.0, 0.295, 15.323], [4.272, 8.673, 19.559], [2.176, 2.544, 12.755]]}, "structure_after_r2SCAN": {"cell_angstrom": [10.5, 10.5, 29.0], "elements": "O Si Si Si O O O Si O O O Si Si O Si O Si Si Si O Si O O Si O O O Si Si O O O O O Si O O Si O O Si O O O O Si O O Si O O O O Si O Si O O O Si Si O O Si O O O O O O O O Hf O O Hf O O O O Hf O O Hf Hf O Hf O O O Hf O Hf O O O O O Hf O Hf O O O Hf O O Hf O O Hf Hf O O Hf O O O O Hf Hf O O O O Hf O Hf O O Hf O O O Hf O O O Hf O Hf O O Hf O Lu O O Zr Zr Lu O O O O O Lu O O O Lu O Lu O Lu", "tags": "111000111110010001101110010110011100010110000011001010110000011100100001212122111212211222111112212121112212111121222211221111222212112222221121111111111111111111111", "positions_angstrom": [[7.007, 4.628, 16.105], [4.386, 4.363, 11.376], [6.579, 7.066, 9.211], [1.159, 3.825, 6.007], [6.919, 7.622, 6.023], [6.469, 1.469, 6.244], [10.264, 3.955, 9.855], [0.38, 2.594, 10.539], [7.741, 8.839, 12.164], [5.794, 9.667, 10.414], [1.402, 9.854, 10.717], [8.874, 3.632, 6.332], [10.361, 4.846, 8.508], [5.857, -0.288, 13.134], [3.841, 4.795, 5.811], [1.033, 4.197, 7.594], [7.846, 0.888, 6.922], [7.053, 1.529, 9.71], [4.614, 0.098, 9.81], [4.77, 3.497, 5.412], [7.413, 4.612, 10.709], [10.105, 1.195, 10.025], [3.444, 8.382, 11.765], [8.081, 8.376, 6.907], [1.217, 0.791, 8.244], [8.401, 4.549, 11.947], [1.856, 8.238, 7.425], [9.51, -0.252, 15.961], [0.535, 10.455, 9.465], [8.982, 2.022, 6.626], [10.392, 9.069, 8.876], [6.006, 4.691, 11.562], [5.576, 7.236, 10.492], [5.363, 7.075, 13.194], [2.26, 1.358, 7.141], [3.602, 4.779, 7.41], [3.718, 9.927, 8.634], [6.688, 9.96, 11.774], [2.317, 4.683, 5.218], [7.515, 3.067, 10.056], [3.018, 3.827, 14.983], [7.567, 8.204, 8.466], [1.594, 2.268, 5.992], [10.159, 4.002, 5.381], [4.715, 6.122, 5.489], [6.066, 3.047, 6.295], [1.95, 2.547, 10.512], [5.455, 1.443, 9.471], [0.318, 7.854, 7.9], [0.245, 6.421, 8.674], [3.655, 0.439, 11.052], [8.157, 9.908, 6.365], [1.985, 2.915, 18.011], [4.162, 3.597, 8.352], [7.424, 0.888, 11.204], [4.55, 7.169, 11.78], [7.372, 3.883, 5.771], [3.384, 2.216, 7.953], [7.768, 0.681, 8.507], [3.17, 9.232, 7.258], [5.41, 7.195, 6.499], [4.149, 4.076, 9.836], [7.534, 5.807, 9.651], [2.683, 9.808, 11.71], [5.585, 6.609, 8.014], [2.811, 0.039, 6.365], [10.526, 2.502, 12.152], [9.612, 7.793, 6.779], [8.996, 4.578, 7.655], [4.389, 8.449, 6.567], [5.712, 3.369, 7.867], [10.76, 7.614, 15.473], [4.681, 10.031, 23.085], [2.778, 8.468, 15.753], [6.153, 10.032, 21.7], [3.546, 10.011, 19.3], [3.388, 8.289, 23.457], [8.673, 6.53, 21.505], [7.378, 10.114, 17.997], [7.49, 8.238, 19.817], [0.87, 1.219, 18.182], [8.676, 3.031, 21.507], [10.392, 6.595, 17.734], [4.681, 3.032, 23.087], [7.265, 4.784, 21.991], [10.089, 2.782, 17.525], [0.729, 4.64, 17.446], [6.148, 6.533, 21.698], [0.582, 1.281, 23.508], [0.581, 8.283, 23.51], [6.106, 1.295, 18.392], [4.914, -0.233, 17.705], [8.905, 3.0, 19.387], [7.444, 1.338, 19.906], [2.657, 4.819, 19.805], [3.428, 10.032, 21.499], [5.829, 8.28, 23.513], [2.312, 8.356, 19.865], [9.933, 3.031, 23.088], [7.675, 3.142, 14.131], [2.014, 4.786, 21.986], [10.024, 8.333, 19.593], [7.469, 4.741, 19.736], [7.738, 6.733, 17.722], [2.018, 1.284, 21.984], [0.897, 6.535, 21.695], [10.056, 4.679, 19.322], [7.268, 1.282, 21.993], [2.17, 1.21, 19.829], [9.981, 1.221, 19.611], [6.221, 8.432, 17.922], [9.058, 6.632, 19.36], [6.153, 3.033, 21.7], [4.423, 4.753, 14.868], [2.017, 8.284, 21.983], [0.902, 10.033, 21.694], [0.579, 4.783, 23.51], [5.826, 4.783, 23.513], [9.816, 4.746, 15.962], [3.408, 2.947, 19.397], [9.931, 6.532, 23.087], [8.679, 10.026, 21.507], [2.17, -0.31, 17.714], [7.541, 2.826, 17.812], [4.669, 1.232, 19.756], [8.84, 9.896, 19.419], [3.426, 3.034, 21.503], [9.936, 10.03, 23.086], [8.639, 4.784, 23.461], [8.642, 1.284, 23.462], [1.208, 8.3, 17.032], [3.386, 4.788, 23.457], [3.184, 2.194, 15.259], [5.06, 3.255, 18.274], [7.266, 8.282, 21.99], [3.421, 6.541, 21.501], [0.9, 3.034, 21.695], [3.389, 1.285, 23.456], [4.678, 6.534, 23.086], [5.829, 1.282, 23.513], [3.439, 6.721, 19.388], [1.993, 3.924, 13.767], [8.639, 8.281, 23.463], [6.415, 4.789, 17.957], [2.358, -0.003, 13.142], [3.881, 6.627, 15.989], [9.991, -0.486, 17.579], [11.075, -0.048, 15.494], [8.504, 3.137, 15.936], [9.061, 6.76, 15.875], [8.492, 2.498, 12.351], [8.543, 8.98, 15.579], [5.675, 7.916, 16.09], [3.686, 5.792, 11.683], [2.328, 4.741, 16.207], [4.207, 3.149, 12.355], [6.817, 8.491, 14.101], [7.836, 6.54, 14.363], [2.422, 6.81, 17.688], [4.932, 6.099, 18.044], [6.439, 5.002, 13.886], [8.724, 1.126, 15.698], [2.677, 0.064, 15.234], [4.77, 8.325, 19.332], [2.334, 2.254, 12.578]]}, "run_times": ["melt and quench of 2 cells with the learned potential PET-MAD, 64 runs (165 atoms): 2,137 to 4,841 s each on 4 vCPUs (AMD EPYC, Intel Xeon).", "r²SCAN relaxation, 127 runs (165 atoms): 140 to 736 s each on 16 vCPUs (AMD EPYC, Intel Xeon).", "HSE06 single point, 4 runs (165 atoms): 404 to 910 s each on 16 vCPUs (AMD EPYC, Intel Xeon)."]}